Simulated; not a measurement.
{"formula": "SrGaTaO5", "space_group": "C2/c", "property": "phonon spectrum", "method": {"name": "harmonic phonons by finite displacements in r²SCAN", "program": "The DFT code for the forces and phonopy 4.13 for the interpolation, with our own scripts for the force constants and sums", "known_error": "In our tests of r²SCAN on insulators without moments, the highest optical frequency at Γ, without any longitudinal shift, was typically 1.3% from the measured one (91 crystals) and the entropy at 298 K 1.2% (62), with nine in ten within about 6 and 4%, but one soft polar mode was 30% too low."}, "notes": ["The force constants are from frozen waves at 6 distinct wavevectors, on a superlattice that is at least 11 Å across.", "The LO–TO splitting is from Born charges and ε∞ found by perturbation theory with r²SCAN.", "The sums over the modes are given whether or not the crystal survives to each temperature, and leave out anharmonicity and thermal expansion.", "An instability between the calculated wavevectors could be missed, as could a weak one to a uniform strain.", "The Debye temperature is that of a Debye spectrum with the same mean frequency, and can lie far from the usual one, which rests on the sound waves.", "The dispersion's lines are in the reciprocal axes of the conventional cell, and run from Γ up to the wave that doubles the primitive cell. A point with * is interpolated, which is least sure for the lowest branches, and can make a real mode imaginary. At ζ = 0 the longitudinal modes have their shift for that direction.", "Wavevectors q are in the reciprocal axes of the conventional cell. After ≡ comes the shortest equivalent one.", "The values leave out spin–orbit coupling.", "The remaining notes are on the crystal's structure and ground state.", "In a wide-gap oxide of Ti, V, Nb, Ta, Mo or W, the gap in r²SCAN is typically 0 to 15% below the measured edge of absorption, by our tests."], "structure": {"cell": {"a": 6.912, "b": 9.239, "c": 7.482, "beta": 113.98}, "sites": [["Sr", "4e", 0, 0.3301, 0.25], ["Ga", "4e", 0, 0.6864, 0.25], ["Ta", "4a", 0, 0, 0], ["O", "4e", 0, 0.062, 0.25], ["O", "8f", 0.0961, 0.2008, 0.5999], ["O", "8f", 0.2003, 0.4402, 0.9129]], "relaxed_in": "r²SCAN", "starting_structure": "a calculated one from the Alexandria database"}, "values": {"has_imaginary_modes": false, "highest_frequency_cm-1": 913, "optical_frequencies_at_gamma_cm-1": [65, 67, 96, 100, 118, 134, 135, 151, 158, 184, 184, 194, 201, 215, 221, 225, 244, 254, 266, 271, 285, 292, 329, 344, 350, 365, 375, 392, 401, 418, 421, 432, 447, 483, 505, 547, 591, 611, 645, 659, 663, 674, 768, 833, 913], "frequencies_at_zone_boundary_cm-1": {"q = (1/2, 1/2, 0)": [36, 61, 77, 78, 89, 103, 117, 122, 134, 154, 158, 159, 170, 176, 199, 204, 208, 212, 223, 250, 259, 277, 282, 282, 310, 316, 333, 350, 382, 388, 396, 399, 413, 433, 435, 485, 492, 507, 542, 602, 636, 648, 650, 665, 772, 792, 821, 913], "q = (1, 0, 0) ≡ (0, 1, 0)": [43, 48, 69, 86, 105, 108, 129, 131, 138, 139, 158, 160, 177, 186, 189, 193, 221, 231, 234, 252, 263, 269, 277, 310, 313, 319, 331, 346, 356, 370, 382, 422, 430, 445, 461, 475, 488, 492, 534, 606, 644, 650, 656, 676, 767, 774, 834, 909], "q = (1/2, 1/2, 1/2)": [45, 67, 83, 85, 98, 108, 118, 126, 145, 148, 158, 163, 169, 191, 198, 203, 212, 221, 224, 253, 256, 269, 283, 301, 309, 337, 341, 349, 355, 374, 390, 405, 421, 425, 453, 465, 475, 519, 600, 627, 638, 648, 659, 659, 768, 777, 869, 880], "q = (0, 0, 1/2)": [56, 56, 71, 71, 101, 101, 119, 119, 153, 153, 166, 166, 182, 182, 200, 200, 206, 206, 222, 222, 270, 270, 286, 286, 327, 327, 359, 359, 385, 385, 390, 390, 414, 414, 440, 440, 497, 497, 599, 599, 652, 652, 667, 667, 780, 780, 881, 881], "q = (1, 0, 1/2) ≡ (0, 1, 1/2)": [69, 69, 92, 92, 102, 102, 140, 140, 145, 145, 151, 151, 177, 177, 194, 194, 219, 219, 257, 257, 271, 271, 293, 293, 325, 325, 349, 349, 361, 361, 378, 378, 444, 444, 452, 452, 490, 490, 622, 622, 638, 638, 659, 659, 775, 775, 871, 871]}, "dispersion_cm-1": {"(ζ, 0, 0)": {"ζ = 0": [0, 0, 0, 67, 67, 97, 100, 118, 134, 136, 151, 166, 184, 184, 196, 201, 215, 221, 225, 244, 255, 271, 283, 292, 329, 336, 350, 365, 368, 375, 392, 401, 421, 432, 447, 460, 483, 505, 547, 611, 635, 645, 663, 674, 768, 789, 833, 913], "ζ = 1/2*": [36, 67, 69, 75, 85, 110, 116, 133, 143, 144, 153, 171, 178, 185, 191, 197, 202, 216, 229, 243, 257, 274, 287, 289, 301, 317, 340, 362, 364, 390, 395, 398, 418, 432, 439, 472, 502, 505, 541, 609, 635, 644, 655, 660, 779, 788, 821, 913], "ζ = 1": [43, 48, 69, 86, 105, 108, 129, 131, 138, 139, 158, 160, 177, 186, 189, 193, 221, 231, 234, 252, 263, 269, 277, 310, 313, 319, 331, 346, 356, 370, 382, 422, 430, 445, 461, 475, 488, 492, 534, 606, 644, 650, 656, 676, 767, 774, 834, 909]}, "(0, ζ, 0)": {"ζ = 0": [0, 0, 0, 65, 67, 96, 100, 118, 134, 135, 151, 158, 184, 184, 194, 201, 216, 221, 231, 244, 254, 266, 285, 292, 301, 329, 344, 365, 374, 392, 392, 418, 421, 432, 438, 473, 483, 505, 547, 591, 645, 659, 663, 674, 760, 769, 833, 913], "ζ = 1/2*": [31, 41, 60, 77, 98, 105, 117, 128, 130, 140, 144, 159, 161, 191, 198, 204, 211, 211, 239, 253, 262, 266, 283, 299, 321, 323, 334, 351, 374, 377, 380, 407, 429, 437, 459, 476, 482, 500, 542, 597, 650, 651, 652, 677, 761, 772, 839, 911], "ζ = 1": [43, 48, 69, 86, 105, 108, 129, 131, 138, 139, 158, 160, 177, 186, 189, 193, 221, 231, 234, 252, 263, 269, 277, 310, 313, 319, 331, 346, 356, 370, 382, 422, 430, 445, 461, 475, 488, 492, 534, 606, 644, 650, 656, 676, 767, 774, 834, 909]}, "(0, 0, ζ)": {"ζ = 0": [0, 0, 0, 66, 67, 100, 108, 118, 134, 150, 151, 168, 184, 184, 195, 201, 215, 221, 225, 244, 257, 271, 285, 292, 320, 329, 350, 365, 375, 392, 397, 401, 421, 423, 432, 447, 483, 505, 585, 611, 645, 651, 663, 674, 768, 799, 833, 913], "ζ = 1/4*": [30, 44, 64, 71, 76, 103, 105, 121, 146, 151, 155, 171, 173, 189, 195, 202, 210, 217, 222, 232, 263, 271, 286, 290, 322, 338, 339, 370, 377, 390, 394, 399, 412, 420, 436, 445, 488, 503, 590, 607, 647, 653, 663, 671, 772, 790, 850, 905], "ζ = 1/2": [56, 56, 71, 71, 101, 101, 119, 119, 153, 153, 166, 166, 182, 182, 200, 200, 206, 206, 222, 222, 270, 270, 286, 286, 327, 327, 359, 359, 385, 385, 390, 390, 414, 414, 440, 440, 497, 497, 599, 599, 652, 652, 667, 667, 780, 780, 881, 881]}}, "density_of_states": {"bin_width_cm-1": 50, "percent_of_modes": [2, 9, 11, 12, 9, 9, 7, 9, 7, 5, 2, 1, 6, 5, 0, 4, 1, 2, 1]}, "mean_frequency_cm-1": 350, "mean_frequency_by_element_cm-1": {"Sr": 134, "Ga": 257, "Ta": 179, "O": 446}, "debye_temperature_of_the_mean_frequency_K": 672, "widest_gap_cm-1": 83, "branch_groups": [{"branches": 38, "range_cm-1": [0, 521], "kinetic_energy_percent": {"O": 54, "Sr": 16, "Ta": 16, "Ga": 15}}, {"branches": 6, "range_cm-1": [534, 677], "kinetic_energy_percent": {"O": 94}}, {"branches": 2, "range_cm-1": [760, 799], "kinetic_energy_percent": {"O": 97}}, {"branches": 2, "range_cm-1": [821, 913], "kinetic_energy_percent": {"O": 97}}], "zero_point_energy_meV_per_atom": 65.1, "vibrational_free_energy_meV_per_atom": {"50 K": 65, "100 K": 63, "200 K": 52, "298 K": 34, "600 K": -57, "1000 K": -234}, "vibrational_entropy_J_per_K_mol_atoms": {"50 K": 1.8, "100 K": 5.8, "200 K": 14.2, "298 K": 21.1, "600 K": 36.1, "1000 K": 48.2}, "isochoric_heat_capacity_J_per_K_mol_atoms": {"50 K": 3.5, "100 K": 8.6, "200 K": 15.6, "298 K": 19.2, "600 K": 23.1, "1000 K": 24.2}, "isochoric_specific_heat_at_298_K_J_per_g_K": 0.367, "mean_on_site_force_constant_N_per_m": {"Sr": 118, "Ga": 365, "Ta": 498, "O": 230}, "rms_displacement_along_one_axis_at_298_K_Å": {"Sr": 0.101, "Ga": 0.069, "Ta": 0.064, "O": 0.089}, "rms_displacement_along_one_axis_at_0_K_Å": {"Sr": 0.043, "Ga": 0.036, "Ta": 0.028, "O": 0.057}, "rms_displacement_by_axis_at_298_K_Å": {"Sr": {"a": 0.107, "b": 0.07, "c": 0.139}, "Ga": {"a": 0.069, "b": 0.064, "c": 0.074}, "Ta": {"a": 0.066, "b": 0.062, "c": 0.065}, "O": {"a": 0.092, "b": 0.08, "c": 0.096}}}, "ground_state": {"method": "r²SCAN", "program": "dft", "energy_above_hull_meV_per_atom": 0, "magnetic_order": "none"}, "notes_on_the_results": {"notes": ["The optical frequencies at Γ are without the shift of the longitudinal modes, which takes none above the highest.", "The zone's boundary is listed only where a wave doubles the cell. The softest mode there has 48% of its kinetic energy on Ta and 37% on Sr, and moves the atoms mostly along c. Sr moves furthest."]}, "run_times": {"this_property": ["r²SCAN single point, 31 runs (16 atoms, 4×4×4 k-mesh): 15 to 28 s each on 4 vCPUs (AMD EPYC), summing to 11 min.", "r²SCAN single point, 91 runs (32 atoms, 32 k-points): 12 to 20 s each on 16 vCPUs (AMD EPYC), summing to 25 min.", "r²SCAN DFPT permittivity and Born charges with their ground state (16 atoms, 45 k-points, further k-points of its own for the field's response): 22 s on 16 vCPUs (AMD EPYC).", "phonopy, phonon spectrum and thermal properties from given force constants (16 atoms): 11 s on 4 vCPUs (Intel Xeon).", "phonopy, phonon density of states from given force constants (16 atoms): 4 s on 4 vCPUs (Intel Xeon).", "phonopy, phonon dispersion from given force constants (16 atoms): 1 s on 4 vCPUs (Intel Xeon).", "Together these used 7.5 vCPU-hours."]}}